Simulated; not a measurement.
{"formula": "HfP2S6", "space_group": "Fdd2", "property": "point defect", "of": {"defect": "O on S's site", "site": ["S", "16b", 0.012, 0.2726, 0.331]}, "method": {"name": "HSE06 supercell at one k-point, with the atoms held where r²SCAN+rVV10 left them after a search in PBEsol, and corrected for its size", "program": "VASP 6.6.1, with our DFT code for the band gap and the permittivities, and pydefect 0.10.1 for the correction", "known_error": "This sort of defect wasn't checked systematically, but donors' levels deeper than 0.1 eV were 0.3 eV from measured ones on average, and anion vacancies' 0.5 eV."}, "notes": ["Charges from +2 to −2 were calculated, in a supercell of 54 atoms whose images lie 11.4 Å apart. There, at one mean-value k-point, away from Γ, VASP relaxed 17 defect structures with PBEsol, and then, with r²SCAN+rVV10, the best at each charge that the defect held. A relaxation stops, often at its first step in the second functional, once it is predicted to gain under 4 meV more in the first or 8 meV in the second, and that gain is counted. One that runs out of steps may have up to 50 meV left. The size correction (after Kumagai and Oba) uses a static permittivity of 5.4 to 10.0 by axis. Of three sites it is on the one that is lowest at a charge of 0, by 0.24 and 0.34 eV in PBEsol. Its other charges were started only there, and on another site its levels may differ.", "An electron that might trap itself beside it wasn't sought. Only the nearest neighbours are listed, so longer bonds may be left out.", "The remaining notes are on the crystal's structure and ground state.", "The gap in r²SCAN+rVV10 is typically 20 to 30% too narrow, by our tests."], "caution": "Some of these results are doubtful; see the notes after them.", "structure": {"cell": {"a": 7.678, "b": 11.352, "c": 21.563}, "sites": [["Hf", "8a", 0, 0, 0], ["P", "16b", 0.1121, 0.0615, 0.1615], ["S", "16b", 0.0137, 0.2226, 0.9858], ["S", "16b", 0.0091, 0.2254, 0.1694], ["S", "16b", 0.012, 0.2726, 0.331]], "relaxed_in": "r²SCAN+rVV10", "starting_structure": "a calculated one from the Materials Project"}, "values": {"host_band_gap_eV": 3.25, "stable_charges": [0], "transition_levels": []}, "ground_state": {"method": "r²SCAN+rVV10", "program": "our DFT code", "energy_above_hull_meV_per_atom": 0, "magnetic_order": "none"}, "notes_on_the_results": {"notes": ["VASP then ran HSE06 on two of the defect's structures and on the perfect cell, with the atoms held. Those are the states that were stable in r²SCAN or might become so, and the hybrid hasn't tested any other charge. The valence-band top is the perfect cell's highest level, moved by r²SCAN's step from its k-point to the true top, and the gap of 3.2 eV is HSE06's by our DFT code. These values leave out spin–orbit coupling, which hardly changes the ground state's gap.", "The defect is neutral at every Fermi level, with no level found in the gap. No positive state was found to be stable in the gap. No negative state was found to be stable in the gap (though the crossing (0/−2) lies only 0.17 eV inside the conduction band).", "Counting from the valence-band top, the study from r²SCAN+rVV10's energies, in the same gap, has no level in the gap.", "At a charge of 0, it has 1 P at 1.57 Å, where S had 1 P at 2.03 Å, and lies 0.7 Å off the site.", "HSE06 often makes so wide a gap too narrow, by a few tenths of an eV or, in the widest, by over 2 eV, so levels may lie further from one edge or both than is given, and one just inside the true gap may be missed.", "Another form of this crystal is 4 meV per atom lower, so this one may be unstable to a distortion that this supercell can't hold."]}, "run_times": {"this_property": ["Our DFT code, r²SCAN single point, 2 runs (18 atoms): 12 s (24 k-points) and 31 s (96 k-points) on 4 vCPUs (AMD EPYC).", "Our DFT code, r²SCAN single point with band energies, 2 runs (18 atoms, 24 k-points): 13 s (bands at 31 k-points) and 16 s (bands at 54 k-points) on 16 vCPUs (AMD EPYC).", "Our DFT code, r²SCAN single point with band energies, 2 runs (18 atoms): 20 s (24 k-points, bands at 10 k-points) and 27 s (63 k-points, bands at 4 k-points) on 4 vCPUs (AMD EPYC).", "Our DFT code, HSE06 single point with band energies (18 atoms, 24 k-points, bands at 4 k-points): 3.0 min on 16 vCPUs (AMD EPYC).", "Our DFT code, r²SCAN DFPT Γ-point phonons, permittivity and Born charges with their ground state (18 atoms, 32 k-points, further k-points of its own for the field's response): 75 s on 16 vCPUs (AMD EPYC).", "pydefect, finite-size charge corrections, 24 runs: 2 to 5 s each on 4 vCPUs, summing to 79 s.", "Its runs, timed or not, include those on the perfect crystal, and the semilocal search for the defect's structures."]}}